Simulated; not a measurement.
{"formula": "TiMoCrMn", "space_group": "F-43m", "property": "orbital make-up of the electronic states", "method": {"name": "r²SCAN, with Löwdin's projections of the states", "program": "our DFT code", "known_error": "In our tests on 61 crystals, our DFT code and VASP agreed within 0.05 eV on a centre and 1 point on a share nine times in ten, but another choice of orbitals often changes a share by 10 to 60% of itself, and typically moves a centre by 0.1 eV, or by 0.3 for an early metal's d and 0.7 for a metal's p."}, "notes": ["Our DFT code projects the states on free atoms' orbitals, made orthogonal by Löwdin's method, and our own script averages over energy, so counts and shares are approximate.", "A shell's centre is the mean energy of the middle 80% of its filled states, over all its element's atoms, and its marks are the means around their 10% and 90% points. Its count includes its share of the bonds, so a formally empty shell has one too.", "Energies are from the Fermi level, and states are counted down to −12 eV, or −17 for Ti 3d, Mo 4d and Cr 3d. A shell may have gaps between its marks, so its centre is a mean and needn't be a level. Weight in a distant band can pull a mark far out, and the centre too.", "Densities of states are of both spins, and are converged to about 5%, except beside narrow peaks and in dips. Those at the Fermi level are averaged over about 0.1 eV, so beside a steep edge they take in its tail.", "The rest of the states lies in shells that aren't named, such as most elements' outer s, or in no orbital, as between the atoms. Most metals' empty p shells aren't projected on, so their neighbours' counts and shares take in part of that weight.", "The remaining notes are on the crystal's structure and ground state.", "r²SCAN puts the magnetic metals Cr, Fe and Co too low in energy beside many of their compounds, so one that has been made can seem unstable, most of all where that element is among its competing phases.", "r²SCAN can give a metal moments that are too large, or that the real one lacks, and can choose the wrong order."], "structure": {"cell": {"a": 5.981}, "sites": [["Ti", "4a", 0, 0, 0], ["Mo", "4b", 0.5, 0.5, 0.5], ["Cr", "4c", 0.25, 0.25, 0.25], ["Mn", "4d", 0.75, 0.75, 0.75]], "relaxed_in": "r²SCAN", "starting_structure": "a calculated one from the Alexandria database"}, "values": {"filled_shells": {"Ti 3d": {"electrons_per_atom": 2.9, "centre_eV": -1.85, "lower_mark_eV": -3.8, "upper_mark_eV": -0.4}, "Mo 4d": {"electrons_per_atom": 5.3, "centre_eV": -2.7, "lower_mark_eV": -4.0, "upper_mark_eV": -1.1}, "Cr 3d": {"electrons_per_atom": 5.2, "centre_eV": -1.69, "lower_mark_eV": -3.5, "upper_mark_eV": -0.5}, "Mn 3d": {"electrons_per_atom": 5.9, "centre_eV": -1.85, "lower_mark_eV": -3.4, "upper_mark_eV": -0.6}}, "states_at_the_fermi_level_per_eV_per_atom": 0.56, "mean_states_per_eV_per_atom_in_ranges_from_the_fermi_level": {"−1.5 to 0 eV": 1.36, "−0.3 to 0 eV": 0.74, "0 to 0.3 eV": 0.41, "0 to 1.5 eV": 0.84}, "shares_at_the_fermi_level_percent": {"Cr 3d": 33, "Mn 3d": 22, "Ti 3d": 20, "Mo 4d": 10, "the rest": 15}, "states_at_the_fermi_level_per_eV_per_atom_of_its_element": {"Ti 3d": 0.46, "Mo 4d": 0.22, "Cr 3d": 0.74, "Mn 3d": 0.48}}, "ground_state": {"method": "r²SCAN", "program": "our DFT code", "energy_above_hull_meV_per_atom": 141, "magnetic_order": "ferromagnetic"}, "notes_on_the_results": {"notes": ["Within 1.5 eV of the Fermi level the density of states, per eV and atom and averaged over about 0.1 eV, is highest (1.68) at −1.20 eV. Within 1.5 eV of the Fermi level it is lowest (0.35) at +0.25 eV."]}, "run_times": {"this_property": ["Our DFT code, r²SCAN single point with density of states (4 atoms, 10×10×10 k-mesh, 19×19×19 k-mesh for the density of states, spin-polarised): 58 s on 4 vCPUs (Intel Xeon)."]}}